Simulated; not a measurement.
{"formula": "Tl3Nd2HoS6", "space_group": "C2/m", "property": "electric field gradients and quadrupole couplings", "method": {"name": "r²SCAN+rVV10", "program": "our DFT code", "known_error": "In our tests on 74 crystals, 83 quadrupole couplings of various elements lay typically 10% from the measured ones, and within 25% four times in five, though small ones can be far off."}, "notes": ["The gradients are for atoms at rest. Vzz is the tensor's principal value of largest size. A coupling is the size of eQVzz/h, for the isotope's tabulated quadrupole moment Q (Stone, IAEA, INDC(NDS)-0833, 2021). A site's number counts its element's sites in the structure's order.", "Spin–orbit coupling is left out, which can move the gradients at and beside Tl. In our tests it moved some heavy elements' by next to nothing, and Bi's in Bi₂Se₃ by over half.", "We haven't compared a gradient at Tl1 and Tl2 with measurement, so the known error doesn't cover it.", "Any hyperfine field from the 4f moments of Nd and Ho is left out.", "The remaining notes are on the crystal's structure and ground state.", "Nd and Ho are calculated as trivalent, with their 4f electrons held in the core, so those moments and levels are left out. Their PAW files are pslibrary's, regenerated with an added f projector that was set by agreement with VASP.", "The gap in r²SCAN+rVV10 is typically 20 to 30% too narrow, by our tests.", "The ground state's values with spin–orbit coupling are our DFT code's without it, plus the changes that VASP finds in r²SCAN, since our DFT code can't add it with our PAW files that hold 4f electrons in the core."], "values": {"sites": {"Tl1": {"Vzz_1e21_V_per_m2": -7.36, "asymmetry": 0.4}, "Tl2": {"Vzz_1e21_V_per_m2": -6.83, "asymmetry": 0.11}, "Nd": {"Vzz_1e21_V_per_m2": null}, "Ho": {"Vzz_1e21_V_per_m2": null}, "S1": {"Vzz_1e21_V_per_m2": 1.13, "asymmetry": 0.12, "Vzz_axis": "at 53° to its shortest bond (to Ho)", "isotope": "33S", "quadrupole_coupling_size_MHz": 1.89, "highest_NQR_line_MHz": 0.95}, "S2": {"Vzz_1e21_V_per_m2": 1.01, "asymmetry": 0.09, "Vzz_axis": "at 53° to its shortest bond (to Ho)", "isotope": "33S", "quadrupole_coupling_size_MHz": 1.69, "highest_NQR_line_MHz": 0.847}}}, "structure": {"cell": {"a": 7.078, "b": 12.255, "c": 7.802, "beta": 107.58}, "sites": [["Tl", "2a", 0, 0, 0], ["Tl", "4g", 0, 0.332, 0], ["Nd", "4h", 0, 0.1666, 0.5], ["Ho", "2d", 0, 0.5, 0.5], ["S", "4i", 0.2461, 0, 0.7062], ["S", "8j", 0.2293, 0.3388, 0.7036]], "relaxed_in": "r²SCAN+rVV10", "starting_structure": "a calculated one from the Alexandria database"}, "ground_state": {"method": "r²SCAN+rVV10", "program": "our DFT code", "energy_above_hull_meV_per_atom": 4, "magnetic_order_without_4f_moments": "none"}, "notes_on_the_results": {"notes": ["In 10²¹ V/m², Vzz comes out as +4.43 (asymmetry 0.14) at Nd and +2.06 (asymmetry 0.48) at Ho. That isn't given as a value, since the 4f electrons are frozen as a round shell, which leaves out their own gradient.", "By Löwdin's projections, S1's p orbital along the axis of Vzz holds 1.56 electrons, and the two across it 1.60 each on average; S2's p orbital along the axis of Vzz holds 1.56 electrons, and the two across it 1.59 each on average. These counts move charge from anions to cations, so they compare only between sites with like neighbours, and to about 0.03 electron. In our tests an imbalance of under 0.2 electron followed the gradient poorly."]}, "run_times": {"this_property": ["Our DFT code, r²SCAN+rVV10 single point with electric field gradients (12 atoms, 135 k-points): 9 s on 16 vCPUs (Intel Xeon).", "Our DFT code, r²SCAN+rVV10 single point (12 atoms, 135 k-points): 13 s on 16 vCPUs (Intel Xeon).", "Together these used 5.9 vCPU-minutes."]}}